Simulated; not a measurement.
{"formula": "Ca2ZnIn3", "space_group": "Pmm2", "property": "orbital make-up of the electronic states", "method": {"name": "r²SCAN, with Löwdin's projections of the states", "program": "our DFT code", "known_error": "In our tests on 61 crystals, our DFT code and VASP agreed within 0.05 eV on a centre and 1 point on a share nine times in ten, but another choice of orbitals often changes a share by 10 to 60% of itself, and typically moves a centre by 0.1 eV, or by 0.3 for an early metal's d and 0.7 for a metal's p."}, "notes": ["Our DFT code projects the states on free atoms' orbitals, made orthogonal by Löwdin's method, and our own script averages over energy, so counts and shares are approximate.", "A shell's centre is the mean energy of the middle 80% of its filled states, over all its element's atoms, and its marks are the means around their 10% and 90% points. Its count includes its share of the bonds, so a formally empty shell has one too.", "In our tests against measurement (in arXiv:1505.05245 and arXiv:2007.11150), r²SCAN put the d states of Zn and Cd 1.6 to 3.2 eV too high.", "Energies are from the Fermi level, and states are counted down to −17 eV. A shell may have gaps between its marks, so its centre is a mean and needn't be a level. Weight in a distant band can pull a mark far out, and the centre too.", "Densities of states are of both spins, and are converged to about 5%, except beside narrow peaks and in dips. Those at the Fermi level are averaged over about 0.1 eV, so beside a steep edge they take in its tail.", "The rest of the states lies in shells that aren't named, such as most elements' outer s, or in no orbital, as between the atoms. Most metals' empty p shells aren't projected on, so their neighbours' counts and shares take in part of that weight.", "The empty d shell of Ca is projected on for the shares, and not for the counts.", "The d shell of Ca is wide enough to take in part of the neighbours' states, so its weight at the Fermi level can be too high.", "These states are calculated without spin–orbit coupling, which would split In 5p."], "caution": "The crystal's structure or ground state is in some doubt; see the notes after the results.", "structure": {"cell": {"a": 3.792, "b": 4.812, "c": 8.37}, "sites": [["Ca", "1a", 0, 0, 0], ["Ca", "1b", 0, 0.5, 0.4877], ["Zn", "1c", 0.5, 0, 0.3225], ["In", "1c", 0.5, 0, 0.6434], ["In", "1d", 0.5, 0.5, 0.1722], ["In", "1d", 0.5, 0.5, 0.8284]], "relaxed_in": "r²SCAN", "starting_structure": "a calculated one from the Alexandria database"}, "values": {"filled_shells": {"Zn 3d": {"electrons_per_atom": 10.0, "centre_eV": -7.61, "lower_mark_eV": -7.8, "upper_mark_eV": -7.4}, "In 5s": {"electrons_per_atom": 1.3, "centre_eV": -5.95, "lower_mark_eV": -8.1, "upper_mark_eV": -2.4}, "In 5p": {"electrons_per_atom": 2.8, "centre_eV": -2.44, "lower_mark_eV": -6.1, "upper_mark_eV": -0.6}}, "states_at_the_fermi_level_per_eV_per_atom": 0.38, "mean_states_per_eV_per_atom_in_ranges_from_the_fermi_level": {"−1.5 to 0 eV": 0.41, "−0.3 to 0 eV": 0.36, "0 to 0.3 eV": 0.42, "0 to 1.5 eV": 0.44}, "shares_at_the_fermi_level_percent": {"In 5p": 44, "Ca 3d": 37, "In 5s": 5, "the rest": 14}, "states_at_the_fermi_level_per_eV_per_atom_of_its_element": {"Ca 3d": 0.42, "Zn 3d": 0.007, "In 5s": 0.035, "In 5p": 0.34}}, "ground_state": {"method": "r²SCAN", "program": "our DFT code", "energy_above_hull_meV_per_atom": 45, "magnetic_order": "none"}, "notes_on_the_results": {"notes": ["Within 1.5 eV of the Fermi level the density of states, per eV and atom and averaged over about 0.1 eV, is highest (0.61) at the lower end of that range. Within 1.5 eV of the Fermi level it is lowest (0.31) at −0.50 eV.", "The remaining notes are on the crystal's structure and ground state.", "Another structure of this formula, one built by analogy with a form of Ca₂ZnGa₃, in space group Cm, lies 23 meV per atom below the crystal."]}, "run_times": {"this_property": ["Our DFT code, r²SCAN single point with density of states, 2 runs (6 atoms, 360 k-points, 1,904-point k-mesh for the density of states): 21 to 22 s each on 16 vCPUs (AMD EPYC).", "Of these, the runs added for the analysis of the shells (methods run: r²SCAN) used 5.9 vCPU-minutes.", "Of these, the runs added for the analysis of the Fermi level (methods run: r²SCAN) used 5.6 vCPU-minutes.", "A calculation may also rest on runs that weren't added for it."]}}